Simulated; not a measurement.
{"material": "amorphous SiO₂/largely crystalline HfO₂ with an oxide layer of Ce, at 10.9×10¹⁴ cations/cm²", "family": "thinner and thicker dipole layers between amorphous silica and largely crystalline hafnia", "design": {"dopant": "Ce", "codopant": null, "share": 50, "cations": 12}, "added_cations_1e14_per_cm2": {"Ce": 10.88}, "method": "Learned potentials made this structure. NEP89 quenched the two films, and PET-MAD relaxed them, and then, with every mass set to 25 u, melted the middle of the stack at 5000 K, held it at 3200 K for 4.5 ps, cooled it to 1400 K in 9 ps and then to 100 K, and relaxed it. r²SCAN at 500 eV (PAW, Γ point, dipole correction) then relaxed it for up to 12 steps, towards 0.12 eV/Å. Atoms tagged 0 stayed where the potentials put them, and those tagged 2 moved as one body. The undoped stacks' and crystalline oxides' values were calculated beforehand in the DFT code, with the same PAW files. A threshold shift is the vacuum step of a blank, which is the same stack with a layer of HfO₂, less this stack's. The blank's layer has as many cations as this one. What HSE06 adds to the blank is taken from a blank with eight. No cell was tested for whether bonds still join the silica to the hafnia.", "check_against_measurements": "At this dose the method failed its check. With La, Al and Y, mean shifts from the blank were 0.37 V off, where predicting no shift gives 0.29, though the three came out in the measured order. From the stack with no layer, which wasn't the check's zero, they were 0.20 V off. The measured values were interpolated or scaled from other doses, and the other elements and quantities are unchecked at this one. No measured shift was compared for Ce.", "limits": "There is no silicon channel, gate metal or fixed charge, and the layer was put at the interface by hand. The potentials have no explicit long-range electrostatics. PET-MAD's energies favour large dipoles more than r²SCAN's do, so it probably exaggerates differences between layers. The slab's free faces can set its gap. The melt's height is fixed by an assumed volume for each oxide, which the added thickness mostly repeats.", "note": "This is one small glass. Its step scatters from glass to glass by 0.6 to 1.2 V, depending on the layer, so only the mean of many is a prediction. A state's shares are as the DFT code divides it among the atoms, and another division would give other shares.", "zero_of_the_shifts": "The blank only adds HfO₂ to HfO₂, which should shift nothing, yet its vacuum step lies 0.41 ± 0.05 V from that of the stack with no layer, for an unknown cause. So the zero of these shifts is unsure by about that much, and those from the blank were mostly more negative than the measured ones.", "threshold_shift_of_all_cells_V": {"mean": -0.742, "standard_error": 0.063, "cells": 125, "mean_from_the_stack_with_no_layer": -0.341}, "r2SCAN": {"vacuum_step_hafnia_less_silica_eV": -0.939, "slab_gap_eV": 1.264, "highest_filled_state_shares": {"O": 0.94, "Si": 0.02, "Hf": 0.01, "Ce": 0.04}, "lowest_empty_state_shares": {"O": 0.03, "Si": 0.0, "Hf": 0.0, "Ce": 0.96}, "threshold_shift_V": -0.313, "largest_force_left_eV_per_angstrom": 1.235, "dopants": {"Ce": {"effective_coordination_number": 4.86, "oxygen_bond_angstrom": 2.214, "share_of_its_oxygens_on_Si": 0.38, "share_of_its_oxygens_on_Hf": 0.43}}, "Si_O_Si_bridges": 39, "oxygens_on_one_Si": 18, "O_O_bonds": 0}, "structure_from_the_learned_potentials": {"cell_angstrom": [10.5, 10.5, 31.0], "elements": "O O O O Si O O Si Si Si O O Si O O O O Si Si O O O O O Si Si O Si O O O O O Si Si Si O Si Si Si Si O O O O O O Si O O O O O O O O O O Si Si Si O O Si O O Si O O O Si O O O Hf O O Hf O O O Hf O O Hf O Hf Hf O O O O Hf Hf Hf O O O Hf Hf O O O O O O O Hf Hf Hf Hf O O Hf Hf O O O O Hf O O Hf Hf O Hf O Hf O O O Hf O O O O O O Hf O O O O O O O O O O O O Ce Ce O O O Ce O O Ce O Ce Ce O O Ce O O Ce O O Ce O Ce O Ce O O Ce O", "tags": "010010111110011101101110100110101000000001110010011010100001000001101110212112121222212221121112211222222211111112221111121121121212121222221211111111111111111111111111111111111111", "positions_angstrom": [[6.782, 2.084, 7.449], [8.753, 8.889, 10.634], [2.41, 1.189, 8.246], [6.141, 0.869, 5.209], [7.623, 10.257, 13.996], [6.708, 7.78, 6.478], [4.626, 6.098, 9.918], [9.281, 10.176, 11.444], [10.216, 5.103, 9.78], [0.718, 0.946, 17.225], [2.3, 1.54, 10.74], [4.824, 8.987, 5.33], [7.979, 6.825, 6.896], [8.472, 3.068, 16.807], [6.664, 4.665, 10.771], [1.024, 5.203, 10.73], [10.348, 5.186, 8.131], [2.645, 0.391, 9.633], [8.379, 7.551, 9.811], [9.706, 1.882, 7.852], [0.207, 9.884, 12.045], [2.798, 3.843, 16.239], [9.285, 6.342, 10.356], [5.014, 4.557, 7.646], [5.224, 0.499, 10.96], [10.426, 5.354, 6.516], [1.465, 5.712, 6.064], [4.898, 0.516, 15.201], [1.965, 9.437, 9.371], [2.702, 5.34, 8.342], [9.382, 3.747, 10.134], [10.083, 3.88, 5.959], [9.378, 0.867, 10.289], [9.359, 0.531, 8.686], [7.016, 2.098, 5.836], [4.957, 0.007, 5.937], [5.346, 5.989, 5.388], [6.513, 0.741, 8.306], [1.21, 9.049, 7.97], [5.143, 7.518, 5.997], [9.977, 2.309, 6.305], [6.833, 7.282, 10.118], [3.01, 6.925, 13.691], [2.77, 3.467, 12.574], [9.336, 6.486, 6.02], [7.905, 10.429, 8.325], [4.165, 10.479, 9.88], [2.366, 6.455, 7.214], [0.948, 1.643, 5.97], [5.665, 9.767, 11.856], [6.358, 1.138, 9.898], [7.331, 5.355, 7.085], [5.793, 6.561, 12.377], [8.602, 1.874, 5.496], [3.836, 3.631, 9.978], [1.222, 7.476, 7.76], [6.362, 3.542, 5.436], [3.753, 7.246, 6.86], [2.174, 0.802, 6.65], [5.968, 6.118, 10.826], [5.979, 4.816, 6.366], [10.334, 9.829, 8.245], [5.356, 10.391, 7.535], [4.13, 4.898, 8.962], [1.809, 9.721, 6.622], [7.697, 8.625, 13.936], [3.356, 2.708, 11.264], [3.577, 0.885, 5.83], [0.73, 9.882, 16.75], [7.707, 7.009, 20.158], [1.443, 9.927, 13.115], [8.545, 7.534, 8.215], [7.716, 5.594, 23.964], [0.709, 6.987, 20.131], [2.464, 6.713, 24.261], [8.236, 3.905, 12.954], [4.206, 6.985, 20.144], [9.466, 1.461, 24.262], [5.929, 6.949, 22.112], [7.714, 8.12, 23.772], [9.395, 4.269, 21.817], [4.214, 4.129, 25.361], [4.206, 2.873, 23.778], [5.964, 8.086, 25.724], [2.464, 1.464, 24.262], [2.114, 1.326, 18.062], [5.966, 6.712, 24.256], [4.213, 9.378, 25.359], [2.467, 5.279, 25.791], [5.959, 3.084, 17.56], [8.276, 0.351, 12.558], [0.711, 8.119, 23.775], [7.741, 8.209, 21.726], [2.172, 2.568, 14.594], [2.427, 5.698, 20.326], [5.967, 5.277, 25.784], [0.712, 2.87, 23.78], [4.421, 9.675, 20.029], [5.963, 0.484, 20.423], [5.965, 1.462, 24.261], [9.465, 2.834, 25.732], [2.462, 8.086, 25.73], [5.964, 0.026, 25.787], [2.465, 0.028, 25.788], [4.214, 0.347, 23.969], [7.714, 2.87, 23.777], [2.523, 4.286, 21.838], [0.742, 3.174, 21.7], [7.711, 3.125, 21.611], [4.216, 3.096, 21.649], [4.216, 8.331, 21.636], [2.394, 5.247, 18.286], [0.755, 6.899, 16.284], [0.714, 9.375, 25.359], [7.715, 9.374, 25.358], [9.465, 0.024, 25.789], [9.444, 1.73, 22.102], [2.479, 9.437, 21.766], [2.452, 6.981, 22.085], [9.611, 0.65, 20.268], [9.223, 9.521, 21.474], [7.715, 0.345, 23.97], [5.948, 5.725, 20.36], [9.498, 5.671, 20.272], [9.464, 8.083, 25.727], [0.692, 8.354, 21.57], [4.028, 1.867, 15.185], [7.716, 4.128, 25.357], [7.656, 4.471, 19.908], [9.464, 5.277, 25.786], [9.497, 6.986, 22.107], [0.715, 4.126, 25.364], [2.553, 1.764, 22.084], [5.963, 2.837, 25.729], [1.01, 8.93, 14.329], [0.715, 0.343, 23.969], [0.717, 5.592, 23.97], [2.463, 2.837, 25.734], [9.466, 6.711, 24.257], [4.206, 8.122, 23.775], [0.701, 4.492, 20.138], [4.214, 5.596, 23.97], [4.4, 1.826, 19.977], [0.701, 1.819, 20.267], [4.713, 1.853, 11.724], [7.751, 1.683, 20.106], [0.653, 9.744, 20.0], [4.802, 7.722, 16.092], [1.036, 4.336, 14.458], [10.006, 6.576, 13.264], [4.237, 4.427, 19.98], [4.463, 8.351, 13.099], [2.499, 0.369, 20.041], [8.482, 0.124, 15.341], [5.973, 4.245, 21.832], [3.282, 8.934, 17.82], [2.46, 8.406, 16.077], [2.744, 9.358, 12.31], [6.153, 9.482, 21.76], [7.598, 1.276, 17.288], [9.532, 5.458, 18.186], [5.509, 8.454, 17.767], [3.934, 3.359, 17.904], [7.995, 8.243, 17.047], [5.969, 1.73, 22.115], [7.851, 2.961, 11.288], [0.76, 2.079, 16.056], [5.956, 6.026, 18.276], [1.466, 5.615, 12.84], [6.188, 0.525, 14.163], [1.639, 0.95, 13.617], [0.834, 4.862, 16.86], [9.804, 0.991, 18.151], [7.546, 4.902, 17.399], [6.916, 10.162, 18.843], [9.421, 8.426, 15.789], [8.088, 5.939, 15.402], [5.596, 0.178, 16.64], [8.053, 6.137, 13.4], [3.902, 9.798, 14.761]]}, "structure_after_r2SCAN": {"cell_angstrom": [10.5, 10.5, 31.0], "elements": "O O O O Si O O Si Si Si O O Si O O O O Si Si O O O O O Si Si O Si O O O O O Si Si Si O Si Si Si Si O O O O O O Si O O O O O O O O O O Si Si Si O O Si O O Si O O O Si O O O Hf O O Hf O O O Hf O O Hf O Hf Hf O O O O Hf Hf Hf O O O Hf Hf O O O O O O O Hf Hf Hf Hf O O Hf Hf O O O O Hf O O Hf Hf O Hf O Hf O O O Hf O O O O O O Hf O O O O O O O O O O O O Ce Ce O O O Ce O O Ce O Ce Ce O O Ce O O Ce O O Ce O Ce O Ce O O Ce O", "tags": "010010111110011101101110100110101000000001110010011010100001000001101110212112121222212221121112211222222211111112221111121121121212121222221211111111111111111111111111111111111111", "positions_angstrom": [[6.782, 2.084, 7.449], [8.866, 8.874, 10.596], [2.41, 1.189, 8.246], [6.141, 0.869, 5.209], [7.77, 10.069, 13.855], [6.708, 7.78, 6.478], [4.675, 6.1, 9.883], [9.433, 10.147, 11.398], [10.322, 5.114, 9.793], [1.086, 0.55, 16.942], [2.345, 1.538, 10.708], [4.824, 8.987, 5.33], [7.979, 6.825, 6.896], [9.093, 3.081, 16.711], [6.778, 4.669, 10.763], [1.115, 5.274, 10.742], [10.348, 5.186, 8.131], [2.676, 0.378, 9.614], [8.434, 7.539, 9.81], [9.706, 1.882, 7.852], [0.402, 9.865, 11.89], [2.852, 3.413, 16.346], [9.318, 6.312, 10.363], [5.014, 4.557, 7.646], [5.277, 0.446, 10.918], [10.426, 5.354, 6.516], [1.465, 5.712, 6.064], [4.999, 0.418, 15.2], [1.989, 9.428, 9.357], [2.702, 5.34, 8.342], [9.529, 3.733, 10.159], [10.083, 3.88, 5.959], [9.443, 0.87, 10.275], [9.359, 0.531, 8.686], [7.016, 2.098, 5.836], [4.957, 0.007, 5.937], [5.346, 5.989, 5.388], [6.513, 0.741, 8.306], [1.21, 9.049, 7.97], [5.143, 7.518, 5.997], [9.977, 2.309, 6.305], [6.906, 7.277, 10.179], [3.172, 6.856, 13.876], [2.906, 3.453, 12.544], [9.336, 6.486, 6.02], [7.905, 10.429, 8.325], [4.195, 10.459, 9.849], [2.366, 6.455, 7.214], [0.948, 1.643, 5.97], [5.845, 9.708, 11.693], [6.369, 1.179, 9.871], [7.331, 5.355, 7.085], [5.81, 6.492, 12.35], [8.602, 1.874, 5.496], [3.895, 3.614, 9.961], [1.222, 7.476, 7.76], [6.362, 3.542, 5.436], [3.753, 7.246, 6.86], [2.174, 0.802, 6.65], [6.007, 6.089, 10.798], [5.979, 4.816, 6.366], [10.334, 9.829, 8.245], [5.356, 10.391, 7.535], [4.13, 4.898, 8.962], [1.809, 9.721, 6.622], [8.03, 8.48, 13.624], [3.428, 2.669, 11.234], [3.577, 0.885, 5.83], [1.072, 9.447, 16.62], [8.055, 6.955, 19.744], [1.67, 9.827, 12.96], [8.545, 7.534, 8.215], [8.098, 5.568, 23.545], [1.065, 6.943, 19.745], [2.847, 6.687, 23.841], [8.337, 3.804, 12.883], [4.573, 6.862, 19.84], [9.849, 1.435, 23.842], [6.33, 6.901, 21.7], [8.096, 8.094, 23.352], [9.807, 4.237, 21.381], [4.597, 4.103, 24.941], [4.588, 2.846, 23.358], [6.347, 8.059, 25.304], [2.846, 1.438, 23.843], [2.512, 0.939, 17.698], [6.349, 6.685, 23.836], [4.596, 9.352, 24.939], [2.85, 5.253, 25.371], [6.498, 2.986, 17.13], [8.41, 0.328, 12.5], [1.094, 8.093, 23.355], [8.097, 8.162, 21.319], [2.366, 2.432, 14.457], [2.807, 5.71, 19.824], [6.35, 5.251, 25.365], [1.095, 2.844, 23.36], [4.742, 9.636, 19.699], [6.335, 0.376, 20.017], [6.348, 1.436, 23.841], [9.848, 2.808, 25.313], [2.844, 8.06, 25.311], [6.347, -0.0, 25.368], [2.848, 0.002, 25.369], [4.596, 0.321, 23.549], [8.097, 2.843, 23.357], [2.88, 4.259, 21.327], [1.105, 3.173, 21.244], [8.085, 3.075, 21.182], [4.599, 3.084, 21.207], [4.59, 8.276, 21.251], [2.72, 5.683, 17.749], [0.934, 6.678, 15.831], [1.097, 9.349, 24.94], [8.098, 9.348, 24.938], [9.848, -0.002, 25.369], [9.805, 1.713, 21.692], [2.854, 9.381, 21.476], [2.792, 6.931, 21.659], [9.973, 0.559, 19.946], [9.58, 9.477, 21.155], [8.098, 0.319, 23.551], [6.298, 5.68, 19.944], [9.845, 5.682, 19.902], [9.846, 8.057, 25.307], [1.078, 8.292, 21.215], [4.351, 1.897, 15.055], [8.099, 4.102, 24.938], [8.024, 4.416, 19.519], [9.846, 5.251, 25.367], [9.852, 6.938, 21.692], [1.098, 4.1, 24.944], [2.944, 1.749, 21.672], [6.346, 2.811, 25.309], [1.108, 8.854, 14.134], [1.098, 0.317, 23.55], [1.099, 5.566, 23.551], [2.846, 2.81, 25.314], [9.849, 6.685, 23.838], [4.589, 8.096, 23.355], [1.057, 4.42, 19.521], [4.596, 5.57, 23.55], [4.787, 1.757, 19.549], [1.052, 1.784, 19.85], [4.753, 1.777, 11.712], [8.137, 1.636, 19.668], [1.025, 9.685, 19.696], [5.568, 7.902, 15.191], [1.278, 4.2, 14.47], [10.183, 6.526, 13.243], [4.585, 4.306, 19.43], [4.849, 8.385, 13.261], [2.856, 0.342, 19.824], [8.612, 0.013, 15.172], [6.316, 4.21, 21.404], [4.058, 8.254, 17.447], [2.77, 7.989, 15.928], [3.0, 9.163, 12.306], [6.531, 9.439, 21.379], [8.086, 1.257, 17.042], [9.8, 5.637, 17.844], [6.202, 8.328, 17.187], [4.446, 2.846, 17.498], [8.298, 8.027, 16.688], [6.356, 1.692, 21.664], [7.954, 2.893, 11.202], [0.992, 1.601, 15.729], [6.314, 6.035, 17.86], [1.667, 5.647, 12.945], [6.188, 0.019, 14.069], [1.947, 0.863, 13.358], [1.076, 4.726, 16.901], [10.162, 0.706, 17.84], [7.908, 4.873, 17.04], [7.407, 10.037, 18.537], [9.837, 8.195, 15.367], [8.19, 5.817, 15.05], [5.764, 0.309, 16.625], [8.179, 6.072, 13.066], [3.802, 9.849, 14.91]]}, "run_times": ["melt and quench of 2 cells with the learned potential PET-MAD, 64 runs (180 atoms): 2,544 to 5,465 s each on 4 vCPUs (AMD EPYC, Intel Xeon).", "r²SCAN relaxation, 127 runs (180 atoms): 558 to 12,392 s each on 16 vCPUs (AMD EPYC, Intel Xeon).", "HSE06 single point, 4 runs (180 atoms): 775 to 987 s each on 16 vCPUs (AMD EPYC, Intel Xeon)."]}